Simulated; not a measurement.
{"formula": "Nb12RuIn3", "space_group": "Pmmm", "property": "Bader charges", "method": {"name": "r²SCAN, with Bader's analysis of the density", "program": "our DFT code", "known_error": "In our tests on over 100 crystals, our DFT code's and VASP's mean charges of an element differed by 0.01 e in the median, and by about 0.3 e at most, in perchlorates, where our DFT code's match a calculation with all the electrons."}, "notes": ["Sites are numbered by element in the order of the structure's list, and are given only where an element's atoms differ by 0.05 e or more.", "A Bader charge is not an oxidation state: in a salt it's usually smaller, and in an alloy it also counts how the atoms share the space.", "Our own script averages the atoms' charges, and gives any maximum of the density on a bond between two like atoms of a non-metal or metalloid to those atoms.", "Electrons between the atoms, as in an electride, count as an atom's unless the density has a maximum there."], "structure": {"cell": {"a": 5.248, "b": 5.261, "c": 10.569}, "sites": [["Nb", "2i", 0.2582, 0, 0], ["Nb", "2j", 0.2449, 0, 0.5], ["Nb", "2r", 0, 0.5, 0.1158], ["Nb", "2r", 0, 0.5, 0.3694], ["Nb", "4v", 0.5, 0.2576, 0.2408], ["Ru", "1f", 0.5, 0.5, 0], ["In", "1h", 0.5, 0.5, 0.5], ["In", "2q", 0, 0, 0.2499]], "relaxed_in": "r²SCAN", "starting_structure": "a calculated one from the Alexandria database"}, "values": {"mean_charges_e": {"Nb": 0.34, "Ru": -1.63, "In": -0.83}, "charges_of_unlike_sites_e": {"Nb1": 0.4, "Nb2": 0.26, "Nb3": 0.4, "Nb4": 0.31, "Nb5": 0.34, "In1": -0.79, "In2": -0.85}, "mean_basin_volumes_Å3": {"Nb": 17.3, "Ru": 21.4, "In": 20.8}}, "ground_state": {"method": "r²SCAN", "program": "our DFT code", "energy_above_hull_meV_per_atom": 13, "magnetic_order": "none"}, "run_times": {"this_property": ["Our DFT code, r²SCAN single point with Bader charges (16 atoms, 294 k-points): 26 s on 16 vCPUs (Intel Xeon)."]}}